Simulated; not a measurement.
{"formula": "Nb3Te", "space_group": "Pm-3n", "property": "vacancy", "of": {"defect": "Nb vacancy", "charge": 0}, "method": {"name": "r²SCAN supercell, relaxed in a fixed cell", "program": "dft", "known_error": "In 25 pure metals the vacancy's energy was 0.3 eV from the measured one on average and up to 1.1 eV off; no alloy or metallic compound was checked, and of magnetic compounds only two oxides, whose O vacancies were 0.3 and 0.9 eV too high."}, "notes": ["It is in a supercell of 64 atoms that repeats every 10.5 Å.", "The values leave out spin–orbit coupling.", "The remaining notes are on the crystal's structure and ground state.", "The measured crystal that matches it was made under high pressure, and may be only metastable at normal pressure."], "caution": "Some of these results are doubtful; see the notes after them.", "structure": {"cell": {"a": 5.269}, "sites": [["Nb", "6c", 0.25, 0, 0.5], ["Te", "2a", 0, 0, 0]], "relaxed_in": "r²SCAN", "starting_structure": "a measured one from the Crystallography Open Database"}, "values": {"formation_energy_with_its_atom_put_in_its_element_eV": 1.84, "the_same_with_no_atom_moved_eV": 2.16, "element_as": "bcc Nb (space group Im-3m)", "change_of_net_moment_muB": 0.0}, "ground_state": {"method": "r²SCAN", "program": "dft", "energy_above_hull_meV_per_atom": 29, "magnetic_order": "none"}, "notes_on_the_results": {"notes": ["Relaxing moves the nearest atoms: 2 Nb by 0.05 Å inwards on average; 4 Te by 0.12 Å inwards on average.", "A learned potential (PET-OMat) gave DFT its first guess, and found no other low minimum by pushing the atoms around this vacancy.", "The crystal lies above a mixture that has elemental Nb, so Nb's chemical potential in it may be above the element's, which would raise the energy by as much."]}, "run_times": {"this_property": ["The learned potential PET-OMat, relaxations of a supercell with a vacancy (63 atoms, 1 defect position): 25 s on 16 vCPUs (AMD EPYC).", "r²SCAN relaxation in a fixed cell, 2 runs (3×3×3 k-mesh): 51 s (64 atoms, 4 steps) and 77 s (63 atoms, 5 steps) on 16 vCPUs (AMD EPYC).", "r²SCAN single point, 4 runs (63 atoms): from 37 s (3×3×3 k-mesh) to 2.3 min (128 k-points) on 16 vCPUs (AMD EPYC), summing to 5.5 min.", "r²SCAN single point, 2 runs (8 atoms): 6 s (6×6×6 k-mesh) and 10 s (1,024 k-points) on 4 vCPUs (AMD EPYC).", "Together these used 2.2 vCPU-hours.", "Its runs, timed or not, include those on the perfect crystal, but not any shared ones behind its element's energy."]}}